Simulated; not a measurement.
{"material": "amorphous Sb₃₄P₁₄Te₅₂", "family": "infrared chalcogenide glasses", "design": {"base": "Te", "second": "P", "second_percent": 14, "third": "Sb", "third_percent": 34, "fourth": null, "fourth_percent": 0}, "nominal_atomic_percent": {"P": 14.0, "Sb": 34.0, "Te": 52.0}, "method": "One cell of this glass, which learned potentials quenched from the melt and DFT then relaxed. One cell's values scatter about the glass's. The melts were cooled under a load, which was chosen to bring six trial glasses near their measured densities. So fast a quench leaves more disorder than a real glass has, and the composition may really crystallise or unmix. VASP then calculated the cells in r²SCAN+rVV10 at one k-point, without spin. A cell counts as relaxed if no force is over 0.15 eV/Å. A learned potential proposes how the ions follow a strain or a field, and directions in which it slides are pinned. That can leave one cell's modulus a fifth too high. The moduli are Voigt's averages, an upper bound. Neighbours are counted within 0.4 Å of the sum of their covalent radii but not across four-membered rings, and their means are over the atoms. The mean bond length averages each kind of bond's median. The formation energy is from the elements' crystals and molecules, whose runs had their own cutoff and k-meshes, with no correction. The electrons' responses are plain r²SCAN's. The spectrum is of independent electrons on a finer mesh, with the empty bands raised by HSE06's shift. Tauc's line is fitted where α is 100,000 to 400,000 per cm. The index is at 1550 nm, from that spectrum alone. The index leaves out the defects' absorption, below the Tauc gap or under 0.25 eV in r²SCAN. A nearly gapless cell's index can be a fifth from the others'.", "check_against_measurements": {"summary": "Against measurements on chalcogenide films and glasses, this method's mean error, and its root-mean-square error in a change, were: density 3% low and 4% (32 cases, and 1 with no value); Young's modulus 14% low and 20% (32 cases); index 7% high and 11% (18 cases); dielectric constant κ 4% high and 24% (8 cases, and 2 with no value); Tauc gap 22% low and 29% (27 cases). Over amorphous materials of all sorts, they were 1% high and 2% for 50 bond lengths, and 1% high and 13% for 53 coordination numbers. Between like materials the Tauc gap did no better than predicting no change. There were too few cases to judge dielectric constant κ. No formation energy or thermal conductivity was compared.", "properties": {"density": {"bar": "met", "least_change_taken_as_resolved": "10%"}, "Young's modulus": {"bar": "missed, with an error in a change of 20%, against a bar of 13% and 44% for predicting no change", "least_change_taken_as_resolved": "22%"}, "refractive index": {"bar": "missed, with an error in a change of 11%, against a bar of 3.5% and 22% for predicting no change", "least_change_taken_as_resolved": "13%"}, "mean bond length": {"bar": "missed, with an error in a change of 2.7% among films, against a bar of 2% and 22% for predicting no change", "least_change_taken_as_resolved": "4%"}, "mean coordination number": {"bar": "missed, with an error in a change of 13% (15% among films), against a bar of 10% and 69% for predicting no change", "least_change_taken_as_resolved": "17%"}}, "failed": {"Tauc gap, between like materials": "an error in a change of 29%, against a bar of 9% and 24% for predicting no change"}}, "atoms_in_the_cell": {"P": 14, "Sb": 34, "Te": 52}, "density_g_per_cm3": 5.572, "youngs_modulus_gpa": 23.242, "mean_coordination": 2.7, "mean_bond_length_angstrom": 2.795, "formation_energy_ev_per_atom": 0.026, "bulk_modulus_gpa": 19.163, "shear_modulus_gpa": 8.954, "failures": [], "structure_from_the_learned_potential": {"cubic_cell_side_angstrom": 14.702, "positions_angstrom": {"P": [[12.076, 1.313, 6.999], [5.146, 10.748, 6.551], [5.415, 10.538, 8.767], [11.873, 1.192, 9.191], [11.49, 12.638, 9.227], [9.764, 14.184, 7.093], [12.94, 14.072, 6.399], [6.074, 8.821, 5.93], [10.154, 14.469, 9.286], [4.902, 7.373, 7.107], [3.188, 10.798, 9.034], [5.402, 8.317, 9.013], [11.345, 12.625, 7.0], [2.953, 10.511, 6.815]], "Sb": [[0.825, 5.468, 3.985], [14.129, 2.101, 11.94], [8.42, 14.43, 14.005], [4.222, 2.459, 6.502], [7.011, 1.732, 11.254], [2.495, 7.955, 6.362], [12.192, 13.756, 14.023], [2.552, 13.101, 5.75], [4.036, 13.818, 11.723], [4.017, 12.029, 3.474], [7.099, 11.569, 13.114], [7.84, 1.933, 8.424], [7.437, 4.868, 5.124], [5.084, 4.749, 1.467], [9.778, 3.727, 13.787], [10.404, 10.702, 0.703], [1.24, 4.817, 9.602], [14.344, 2.597, 6.713], [7.773, 12.569, 7.212], [13.233, 8.597, 2.843], [7.622, 7.496, 14.384], [14.465, 14.036, 2.756], [2.429, 8.244, 1.019], [13.07, 10.237, 10.949], [13.874, 13.623, 9.294], [3.343, 8.052, 10.57], [9.57, 8.571, 11.188], [10.682, 3.524, 9.346], [11.339, 9.215, 7.349], [3.629, 1.056, 2.281], [3.211, 3.067, 13.318], [1.458, 10.369, 13.913], [9.184, 8.242, 3.771], [11.548, 5.224, 5.137]], "Te": [[0.143, 6.58, 1.16], [7.356, 4.729, 11.99], [8.503, 6.19, 9.911], [7.86, 5.493, 1.886], [1.648, 0.657, 13.272], [6.304, 4.263, 7.8], [9.962, 11.57, 12.594], [11.023, 2.509, 1.522], [8.072, 12.069, 4.42], [9.595, 7.042, 6.516], [6.782, 9.058, 11.854], [0.691, 4.516, 12.642], [5.247, 1.024, 14.5], [12.852, 4.764, 7.904], [9.968, 13.463, 1.475], [2.071, 3.285, 1.473], [8.889, 10.147, 8.445], [4.265, 5.999, 3.866], [4.965, 8.67, 3.64], [6.766, 13.283, 10.749], [11.931, 14.497, 4.122], [10.241, 1.254, 12.431], [11.885, 4.435, 11.726], [14.322, 10.898, 8.478], [2.576, 13.243, 1.356], [6.144, 13.921, 3.627], [11.001, 10.396, 4.019], [12.135, 7.719, 9.659], [0.068, 11.972, 4.826], [14.342, 12.891, 12.03], [13.534, 11.898, 1.017], [10.413, 7.469, 13.724], [0.948, 1.883, 9.418], [7.796, 2.027, 0.851], [1.12, 7.84, 8.816], [13.814, 7.458, 5.365], [5.797, 2.704, 4.136], [2.786, 13.282, 9.227], [11.08, 6.582, 2.435], [1.844, 1.048, 4.792], [4.264, 1.895, 10.577], [4.264, 6.634, 14.173], [3.898, 10.847, 12.59], [1.428, 9.976, 3.382], [5.812, 0.14, 7.563], [13.602, 3.407, 3.881], [13.427, 1.47, 0.416], [3.919, 5.268, 10.371], [2.118, 4.741, 6.67], [7.683, 9.914, 1.273], [9.591, 3.083, 5.155], [0.095, 8.468, 12.323]]}}, "structure_relaxed_by_dft": {"cubic_cell_side_angstrom": 14.949, "positions_angstrom": {"P": [[12.28, 1.201, 7.145], [5.44, 10.833, 6.863], [5.476, 10.634, 9.074], [12.017, 1.145, 9.34], [11.807, 12.879, 9.454], [10.047, 14.248, 7.212], [13.233, 14.223, 6.596], [6.345, 8.877, 6.406], [10.35, 14.596, 9.402], [4.951, 7.483, 7.372], [3.253, 11.01, 9.03], [5.3, 8.404, 9.328], [11.695, 12.743, 7.234], [3.217, 10.739, 6.824]], "Sb": [[0.958, 5.23, 4.266], [14.024, 2.088, 12.41], [7.726, 14.398, 0.783], [4.139, 2.472, 6.348], [6.961, 1.498, 11.083], [2.712, 8.261, 6.333], [11.825, 14.273, 14.207], [3.077, 13.357, 5.495], [3.9, 14.094, 11.723], [4.124, 12.086, 2.987], [7.201, 11.899, 13.284], [7.821, 1.725, 8.241], [7.46, 4.934, 5.363], [5.243, 5.123, 1.576], [10.187, 3.521, 13.719], [10.55, 10.637, 0.382], [0.711, 5.22, 10.706], [14.51, 2.527, 7.027], [8.026, 12.657, 7.162], [13.707, 8.627, 2.905], [7.751, 7.649, 14.516], [14.567, 14.219, 2.618], [2.637, 8.798, 0.947], [13.287, 10.396, 11.068], [14.232, 13.833, 9.567], [2.991, 8.342, 10.555], [9.839, 8.726, 11.33], [10.745, 3.411, 9.299], [11.635, 9.338, 7.47], [4.025, 1.099, 1.991], [2.996, 3.005, 13.58], [1.548, 10.799, 13.984], [9.571, 8.31, 3.788], [11.855, 5.233, 5.188]], "Te": [[0.416, 7.028, 1.195], [7.759, 4.809, 12.501], [8.642, 6.26, 10.338], [7.992, 5.809, 1.961], [1.447, 0.617, 13.396], [6.432, 4.164, 8.0], [10.073, 11.89, 12.758], [10.725, 2.469, 2.482], [8.557, 12.044, 4.368], [9.941, 7.163, 6.496], [7.038, 9.35, 12.016], [0.178, 4.492, 13.451], [5.361, 1.458, 14.39], [12.939, 4.747, 7.979], [10.305, 13.452, 1.6], [2.253, 3.253, 1.46], [9.293, 10.37, 8.699], [4.182, 6.571, 3.805], [5.717, 8.872, 3.928], [6.708, 13.566, 10.782], [12.198, 14.387, 4.312], [9.898, 0.935, 12.647], [11.958, 4.452, 11.633], [14.626, 11.135, 8.664], [2.671, 13.654, 1.128], [6.466, 14.045, 3.355], [11.197, 10.575, 4.166], [12.431, 7.793, 9.735], [0.444, 12.375, 4.822], [14.398, 13.054, 12.266], [13.699, 12.153, 0.947], [10.637, 7.73, 13.968], [0.71, 2.451, 9.96], [8.262, 2.275, 1.219], [1.031, 7.866, 8.522], [14.197, 7.29, 5.457], [5.853, 2.948, 4.104], [2.868, 13.506, 9.118], [11.546, 6.72, 2.4], [2.165, 1.025, 4.711], [4.211, 1.9, 10.544], [4.472, 7.088, 14.481], [4.012, 11.08, 12.589], [1.643, 10.255, 3.393], [5.984, 14.877, 7.073], [13.892, 3.18, 4.155], [12.853, 1.724, 0.515], [3.473, 5.538, 10.846], [2.206, 4.68, 6.78], [7.83, 10.153, 1.103], [9.654, 3.133, 5.388], [0.113, 8.753, 12.571]]}}, "run_times": ["melt and quench on a learned NEP in LAMMPS, and an anneal on PET-MAD-S 1.6, 6 runs (100 atoms): 796 to 1,068 s each on 4 vCPUs (AMD EPYC).", "r²SCAN+rVV10 relaxation in VASP, 6 runs (100 atoms): 800 to 2,171 s each on 16 vCPUs (AMD EPYC, Intel Xeon).", "r²SCAN response to a field in VASP, 4 runs (100 atoms): 1,385 to 7,873 s each on 16 vCPUs (AMD EPYC, Intel Xeon).", "r²SCAN+rVV10 elastic constants in VASP, 6 runs (100 atoms): 929 to 1,639 s each on 16 vCPUs (AMD EPYC, Intel Xeon).", "HSE06 levels in VASP, 4 runs (100 atoms): 223 to 250 s each on 16 vCPUs (AMD EPYC).", "r²SCAN optical spectrum in VASP, 4 runs (100 atoms): 510 to 893 s each on 16 vCPUs (AMD EPYC, Intel Xeon).", "r²SCAN+rVV10 force constants in VASP, 3 runs (100 atoms): 533 to 821 s each on 16 vCPUs (AMD EPYC, Intel Xeon)."]}